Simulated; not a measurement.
{"formula": "C30H24CoN4O14", "space_group": "P-1", "property": "band gap", "method": {"name": "HSE06, without phonons or spin–orbit coupling", "program": "dft", "known_error": "In our tests on 44 magnetic insulators of 3d metals, HSE06 missed the measured gap, mostly an edge of absorption, by 0.7 eV on average, and was usually too wide."}, "notes": ["The least direct gap is taken within one spin.", "Excitations within a partly filled d shell can absorb light far below this gap.", "Coordinates of k are in the reciprocal axes of the conventional cell.", "The remaining notes are on the crystal's structure and ground state.", "r²SCAN+rVV10 can choose the wrong magnetic order, or give one to a crystal that really has none."], "caution": "The crystal's structure or ground state is in some doubt; see the notes after the results.", "structure": {"cell": {"a": 7.36, "b": 9.43, "c": 10.712, "alpha": 112.15, "beta": 92.29, "gamma": 99.98}, "sites": [["N", "2i", 0.2284, 0.9768, 0.2155], ["N", "2i", 0.3347, 0.5254, 0.1337], ["H", "2i", 0.0514, 0.2701, 0.5439], ["H", "2i", 0.063, 0.8458, 0.2989], ["H", "2i", 0.1547, 0.4527, 0.8982], ["H", "2i", 0.215, 0.0064, 0.5355], ["H", "2i", 0.2283, 0.0655, 0.8624], ["H", "2i", 0.2399, 0.2316, 0.981], ["H", "2i", 0.2365, 0.365, 0.2149], ["H", "2i", 0.3847, 0.5379, 0.4473], ["H", "2i", 0.4085, 0.109, 0.1391], ["H", "2i", 0.4117, 0.1142, 0.7115], ["H", "2i", 0.4286, 0.6958, 0.0615], ["H", "2i", 0.4245, 0.7187, 0.6364], ["Co", "1a", 0, 0, 0], ["C", "2i", 0.0273, 0.3709, 0.525], ["C", "2i", 0.0447, 0.6498, 0.6041], ["C", "2i", 0.0743, 0.8087, 0.7181], ["C", "2i", 0.0735, 0.5193, 0.6287], ["C", "2i", 0.1656, 0.5402, 0.7631], ["C", "2i", 0.1756, 0.9458, 0.3239], ["C", "2i", 0.2624, 0.0371, 0.4525], ["C", "2i", 0.3197, 0.4806, 0.2393], ["C", "2i", 0.3729, 0.0952, 0.2314], ["C", "2i", 0.4021, 0.58, 0.3666], ["C", "2i", 0.4065, 0.1655, 0.4739], ["C", "2i", 0.4288, 0.6697, 0.1516], ["C", "2i", 0.4608, 0.1899, 0.3585], ["C", "2i", 0.4851, 0.2288, 0.722], ["C", "2i", 0.4957, 0.2709, 0.6097], ["O", "2i", 0.0045, 0.1889, 0.1785], ["O", "2i", 0.0823, 0.4379, 0.8101], ["O", "2i", 0.1385, 0.8908, 0.0953], ["O", "2i", 0.1657, 0.9239, 0.7014], ["O", "2i", 0.2459, 0.1218, 0.9621], ["O", "2i", 0.2586, 0.4254, 0.0131], ["O", "2i", 0.306, 0.6383, 0.8185]], "relaxed_in": "r²SCAN+rVV10", "starting_structure": "a measured one from the Crystallography Open Database"}, "values": {"band_gap_eV": 2.56, "gap_type": "between opposite spins", "valence_top_at": "zone-boundary point k = (0, 0.5, −0.5)", "conduction_bottom_at": "zone-boundary point k = (0.5, −0.5, 0)", "least_direct_gap_eV": 2.63, "least_direct_gap_at": "zone-boundary point k = (0.5, −0.5, 0)"}, "ground_state": {"method": "r²SCAN+rVV10", "program": "dft", "energy_above_hull_meV_per_atom": 290, "band_gap_eV": 0.96, "magnetic_order": "ferromagnetic", "kind_of_order_is_decided_in_this_method": false}, "notes_on_the_results": {"notes": ["The valence top is in the majority spin, and the conduction bottom in the other.", "The remaining notes are on the crystal's structure and ground state.", "The magnetic order is undecided, since the lowest states are too close to rank with confidence. The spins lie 7.4 Å or more apart and hardly couple, so they would be paramagnetic at all but the lowest temperatures."]}, "run_times": {"this_property": ["HSE06 single point with band energies (73 atoms, 12 k-points, bands at 6 k-points, spin-polarised): 99 s on 32 vCPUs (AMD EPYC)."]}}